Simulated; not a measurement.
{"material": "amorphous SiO₂/largely crystalline HfO₂ with an oxide layer of 75% Lu and 25% Ga", "family": "dipole layers between amorphous silica and largely crystalline hafnia", "design": {"dopant": "Ga", "codopant": "Lu", "share": 75}, "added_cations_1e14_per_cm2": {"Ga": 1.81, "Lu": 5.44}, "method": "Learned potentials made this structure. NEP89 quenched the two films, and PET-MAD relaxed them, and then, with every mass set to 25 u, melted the middle of the stack at 5000 K, held it at 3200 K for 4.5 ps, cooled it to 1400 K in 9 ps and then to 100 K, and relaxed it. r²SCAN at 500 eV (PAW, Γ point, dipole correction) then relaxed it for up to 12 steps, towards 0.12 eV/Å. Atoms tagged 0 stayed where the potentials put them, and those tagged 2 moved as one body. The undoped stacks' and crystalline oxides' values were calculated beforehand in the DFT code, with the same PAW files. A threshold shift is the vacuum step of a blank, which is the same stack with a layer of HfO₂, less this stack's.", "check_against_measurements": "This method missed its check: for six elements, differences between mean shifts were 0.32 V off, where 0.25 was allowed and predicting no change gives 0.44. That supports a large change's direction, and not its size. The other quantities are unchecked. No measured shift was compared for Ga. No measured shift was compared for Lu.", "limits": "There is no silicon channel, gate metal or fixed charge, and the layer was put at the interface by hand. The potentials have no explicit long-range electrostatics. PET-MAD's energies favour large dipoles more than r²SCAN's do, so it probably exaggerates differences between layers. The slab's free faces can set its gap. The melt's height is fixed by an assumed volume for each oxide, which the added thickness mostly repeats.", "note": "This is one small glass. Its step scatters from glass to glass by 0.6 to 1.2 V, depending on the layer, so only the mean of many is a prediction. A state's shares are as the DFT code divides it among the atoms, and another division would give other shares.", "zero_of_the_shifts": "The blank only adds HfO₂ to HfO₂, which should shift nothing, yet its vacuum step lies 0.26 ± 0.05 V from that of the stack with no layer, for an unknown cause. So the zero of these shifts is unsure by about that much, and those from the blank were mostly more negative than the measured ones. This layer's mean shift is negative from the blank and positive from the stack with no layer, so the calculation doesn't show which way it moves a threshold.", "threshold_shift_of_all_cells_V": {"mean": -0.138, "standard_error": 0.07, "cells": 128, "mean_from_the_stack_with_no_layer": 0.127}, "r2SCAN": {"vacuum_step_hafnia_less_silica_eV": -1.653, "slab_gap_eV": 4.209, "highest_filled_state_shares": {"Si": 0.02, "O": 0.86, "Hf": 0.01, "Ga": 0.0, "Lu": 0.1}, "lowest_empty_state_shares": {"Si": 0.0, "O": 0.4, "Hf": 0.6, "Ga": 0.0, "Lu": 0.0}, "threshold_shift_V": -0.18, "largest_force_left_eV_per_angstrom": 0.108, "dopants": {"Ga": {"effective_coordination_number": 3.97, "oxygen_bond_angstrom": 1.863, "share_of_its_oxygens_on_Si": 0.25, "share_of_its_oxygens_on_Hf": 0.5}, "Lu": {"effective_coordination_number": 5.14, "oxygen_bond_angstrom": 2.181, "share_of_its_oxygens_on_Si": 0.52, "share_of_its_oxygens_on_Hf": 0.43}}, "Si_O_Si_bridges": 40, "oxygens_on_one_Si": 16, "O_O_bonds": 0}, "structure_from_the_learned_potentials": {"cell_angstrom": [10.5, 10.5, 29.0], "elements": "Si O O O O Si O Si O O O O O O O O Si O O O O Si Si O Si Si Si Si O O O O O O O O O Si O O O Si Si O O O Si O Si Si Si Si O O Si O O O O O O O Si Si O O Si Si O Si O O Hf O O O Hf O O Hf O Hf Hf Hf O O O Hf Hf Hf O O O O O O O O O O O Hf O Hf Hf O O O Hf Hf O Hf O Hf O O O O O Hf Hf O O O O O Hf O O O O Hf Hf O Hf O O O O O O O Hf Hf Ga O Lu Ga O Lu O O Lu Lu O O O Lu O Lu O O O O", "tags": "11111001100110100000000001110111011111111100100110011011011010110000000121211111112121121212121212212222112111111121222221222111221221112222122211111111111111111111", "positions_angstrom": [[3.78, 0.129, 11.92], [3.989, 9.656, 15.675], [8.644, 3.403, 13.975], [1.707, 10.257, 9.8], [5.348, 5.847, 11.752], [8.188, 0.898, 6.787], [1.486, 5.811, 5.138], [6.796, 5.948, 11.061], [1.438, 5.735, 9.771], [5.612, 6.841, 7.134], [10.018, 4.666, 8.397], [4.301, 7.466, 13.743], [1.259, 7.58, 14.289], [2.063, 1.444, 7.758], [8.888, 9.457, 10.202], [3.98, 1.221, 5.809], [5.26, 0.381, 6.38], [0.76, 6.857, 7.453], [5.217, 0.581, 7.98], [10.128, 4.132, 5.891], [8.543, 2.496, 7.113], [6.962, 6.324, 7.933], [1.515, 7.2, 6.047], [6.756, 0.891, 5.975], [4.861, 9.972, 9.089], [1.236, 9.579, 11.202], [4.054, 6.267, 12.658], [7.438, 3.886, 13.038], [9.312, 0.175, 5.812], [6.947, 7.253, 14.25], [9.372, 7.334, 13.369], [2.487, 9.708, 12.202], [3.102, 7.544, 6.261], [6.355, 2.806, 12.53], [7.416, 7.382, 11.551], [7.78, 4.855, 11.783], [6.28, 9.434, 9.728], [10.179, 1.132, 16.811], [3.577, 4.964, 13.48], [10.22, 1.335, 9.44], [6.667, 5.722, 9.447], [7.945, 7.878, 13.012], [1.259, 4.335, 5.851], [4.125, 8.691, 8.396], [0.824, 8.041, 10.961], [7.865, 5.227, 7.067], [2.407, 1.551, 6.128], [0.678, 5.805, 12.358], [0.208, 6.5, 13.777], [0.943, 5.465, 8.274], [9.067, 4.085, 7.146], [7.757, 9.167, 9.087], [5.221, 6.076, 15.971], [0.387, 9.993, 7.677], [9.431, 0.473, 10.632], [0.987, 0.582, 17.644], [1.448, 0.438, 5.432], [8.267, 1.372, 11.166], [7.629, 9.436, 13.242], [7.754, 7.709, 8.366], [5.06, 9.866, 12.547], [8.077, 10.421, 8.132], [6.6, 5.925, 15.164], [1.461, 6.565, 11.163], [0.643, 8.482, 5.494], [5.111, 9.277, 6.055], [0.287, 9.986, 6.054], [4.492, 8.036, 6.939], [2.027, 2.975, 5.394], [0.948, 0.635, 8.678], [1.867, 4.512, 7.354], [3.006, 6.765, 11.544], [8.404, 9.693, 22.324], [5.996, 6.165, 19.946], [4.523, 9.686, 23.81], [4.127, 2.971, 15.775], [7.448, 2.732, 18.483], [3.45, 2.657, 20.147], [6.264, 7.825, 18.129], [2.179, 6.219, 18.471], [2.578, 5.964, 16.444], [4.872, 7.882, 19.708], [0.569, 0.932, 23.421], [10.076, 0.879, 19.827], [7.288, 0.944, 22.04], [6.194, 0.964, 14.492], [5.993, 2.675, 20.033], [5.82, 0.939, 23.434], [7.469, 6.154, 18.424], [3.161, 6.177, 22.33], [3.428, 9.699, 20.205], [1.714, 9.679, 23.848], [8.74, 7.938, 18.196], [4.523, 6.181, 23.811], [3.446, 6.181, 20.137], [1.715, 6.176, 23.848], [8.678, 6.131, 20.101], [6.968, 6.193, 23.862], [1.718, 2.678, 23.847], [9.008, 0.952, 18.05], [4.573, 4.436, 21.846], [0.571, 7.93, 23.425], [4.569, 0.934, 21.849], [0.57, 4.429, 23.424], [9.222, 4.062, 15.822], [6.23, 1.052, 18.165], [4.526, 2.688, 23.803], [7.806, 5.675, 16.218], [4.842, 0.976, 19.776], [10.091, 7.94, 19.684], [0.692, 2.537, 19.784], [2.259, 9.608, 18.552], [6.34, 4.395, 18.227], [10.17, 4.429, 19.702], [9.816, 0.944, 21.837], [0.758, 9.726, 19.942], [9.82, 7.938, 21.841], [4.573, 7.929, 21.852], [9.773, 9.693, 23.795], [5.82, 4.439, 23.436], [8.406, 6.192, 22.33], [0.081, 2.672, 16.507], [7.291, 7.941, 22.044], [6.969, 2.69, 23.856], [6.966, 9.69, 23.853], [1.052, 7.97, 18.133], [4.902, 4.404, 19.767], [7.718, 2.56, 16.4], [2.042, 0.929, 22.033], [9.774, 6.187, 23.803], [0.686, 6.243, 19.983], [8.404, 2.693, 22.325], [3.159, 9.68, 22.331], [3.548, 0.833, 18.139], [7.358, 9.518, 18.335], [3.531, 8.019, 18.182], [9.818, 4.441, 21.84], [2.046, 7.928, 22.04], [7.291, 4.446, 22.045], [2.042, 4.429, 22.034], [8.904, 4.373, 18.095], [9.776, 2.689, 23.797], [5.822, 7.936, 23.438], [3.159, 2.681, 22.326], [3.967, 4.752, 16.318], [9.522, 0.413, 15.544], [6.726, 0.702, 12.317], [7.75, 0.876, 15.53], [1.086, 4.536, 18.257], [2.189, 2.714, 18.306], [4.167, 0.224, 10.325], [10.349, 5.375, 14.892], [4.891, 0.939, 16.38], [5.672, 9.104, 14.438], [6.899, 9.894, 16.357], [5.936, 9.665, 19.828], [8.663, 9.735, 20.118], [4.516, 3.138, 13.616], [0.029, 0.008, 11.746], [2.948, 7.734, 15.361], [3.668, 4.407, 18.16], [6.434, 4.68, 14.132], [8.689, 2.651, 20.149], [3.685, 1.595, 12.542]]}, "structure_after_r2SCAN": {"cell_angstrom": [10.5, 10.5, 29.0], "elements": "Si O O O O Si O Si O O O O O O O O Si O O O O Si Si O Si Si Si Si O O O O O O O O O Si O O O Si Si O O O Si O Si Si Si Si O O Si O O O O O O O Si Si O O Si Si O Si O O Hf O O O Hf O O Hf O Hf Hf Hf O O O Hf Hf Hf O O O O O O O O O O O Hf O Hf Hf O O O Hf Hf O Hf O Hf O O O O O Hf Hf O O O O O Hf O O O O Hf Hf O Hf O O O O O O O Hf Hf Ga O Lu Ga O Lu O O Lu Lu O O O Lu O Lu O O O O", "tags": "11111001100110100000000001110111011111111100100110011011011010110000000121211111112121121212121212212222112111111121222221222111221221112222122211111111111111111111", "positions_angstrom": [[3.777, -0.088, 11.916], [4.047, 9.406, 15.57], [8.647, 3.166, 13.831], [1.712, 10.201, 9.765], [5.392, 5.718, 11.693], [8.188, 0.898, 6.787], [1.486, 5.811, 5.138], [6.84, 5.793, 11.009], [1.474, 5.654, 9.757], [5.612, 6.841, 7.134], [10.018, 4.666, 8.397], [4.344, 7.237, 13.701], [1.334, 7.349, 14.341], [2.063, 1.444, 7.758], [8.886, 9.458, 10.215], [3.98, 1.221, 5.809], [5.26, 0.381, 6.38], [0.76, 6.857, 7.453], [5.217, 0.581, 7.98], [10.128, 4.132, 5.891], [8.543, 2.496, 7.113], [6.962, 6.324, 7.933], [1.515, 7.2, 6.047], [6.756, 0.891, 5.975], [4.861, 9.972, 9.089], [1.246, 9.46, 11.139], [4.074, 6.089, 12.58], [7.447, 3.622, 12.872], [9.312, 0.175, 5.812], [6.986, 6.996, 14.134], [9.447, 7.192, 13.394], [2.497, 9.479, 12.136], [3.102, 7.544, 6.261], [6.326, 2.581, 12.353], [7.546, 7.185, 11.486], [7.79, 4.632, 11.653], [6.301, 9.47, 9.747], [10.176, 0.835, 16.621], [3.578, 4.763, 13.344], [10.237, 1.322, 9.472], [6.666, 5.659, 9.398], [8.026, 7.685, 12.962], [1.259, 4.335, 5.851], [4.125, 8.691, 8.396], [0.808, 7.93, 10.895], [7.865, 5.227, 7.067], [2.407, 1.551, 6.128], [0.727, 5.687, 12.332], [0.264, 6.314, 13.781], [0.943, 5.465, 8.274], [9.067, 4.085, 7.146], [7.775, 9.166, 9.084], [5.225, 5.796, 15.837], [0.387, 9.993, 7.677], [9.492, 0.447, 10.678], [0.977, 0.25, 17.433], [1.448, 0.438, 5.432], [8.374, 1.345, 11.298], [7.657, 9.238, 13.152], [7.754, 7.709, 8.366], [5.055, 9.585, 12.431], [8.077, 10.421, 8.132], [6.604, 5.658, 15.017], [1.484, 6.475, 11.145], [0.643, 8.482, 5.494], [5.111, 9.277, 6.055], [0.287, 9.986, 6.054], [4.492, 8.036, 6.939], [2.027, 2.975, 5.394], [0.948, 0.635, 8.678], [1.867, 4.512, 7.354], [3.038, 6.667, 11.496], [8.351, 9.357, 22.146], [5.946, 5.856, 19.764], [4.47, 9.35, 23.632], [4.144, 2.717, 15.647], [7.424, 2.418, 18.301], [3.409, 2.328, 19.985], [6.219, 7.515, 17.943], [2.119, 5.902, 18.331], [2.562, 5.622, 16.33], [4.823, 7.571, 19.513], [0.516, 0.596, 23.243], [10.026, 0.56, 19.656], [7.236, 0.608, 21.863], [6.196, 0.73, 14.32], [5.964, 2.352, 19.865], [5.767, 0.603, 23.257], [7.424, 5.84, 18.254], [3.108, 5.841, 22.152], [3.378, 9.354, 20.024], [1.661, 9.343, 23.671], [8.699, 7.61, 18.032], [4.47, 5.845, 23.634], [3.4, 5.874, 19.965], [1.662, 5.841, 23.671], [8.627, 5.792, 19.932], [6.915, 5.857, 23.685], [1.665, 2.342, 23.67], [9.008, 0.647, 17.857], [4.52, 4.101, 21.669], [0.518, 7.594, 23.248], [4.516, 0.598, 21.671], [0.517, 4.094, 23.247], [9.232, 3.783, 15.684], [6.209, 0.738, 18.001], [4.473, 2.353, 23.626], [7.794, 5.373, 16.076], [4.809, 0.666, 19.603], [10.048, 7.623, 19.512], [0.649, 2.202, 19.603], [2.216, 9.303, 18.376], [6.306, 4.072, 18.061], [10.128, 4.105, 19.538], [9.763, 0.608, 21.659], [0.714, 9.42, 19.764], [9.767, 7.602, 21.664], [4.52, 7.593, 21.674], [9.72, 9.357, 23.617], [5.767, 4.103, 23.259], [8.353, 5.857, 22.152], [0.095, 2.382, 16.38], [7.238, 7.605, 21.866], [6.916, 2.355, 23.679], [6.913, 9.355, 23.676], [1.008, 7.648, 17.995], [4.877, 4.076, 19.606], [7.72, 2.26, 16.229], [1.989, 0.594, 21.855], [9.722, 5.852, 23.625], [0.631, 5.925, 19.838], [8.351, 2.358, 22.148], [3.106, 9.344, 22.154], [3.523, 0.529, 17.972], [7.318, 9.194, 18.15], [3.489, 7.712, 17.956], [9.765, 4.105, 21.663], [1.994, 7.592, 21.862], [7.238, 4.11, 21.868], [1.99, 4.093, 21.857], [8.875, 4.049, 17.929], [9.724, 2.353, 23.619], [5.769, 7.601, 23.261], [3.106, 2.345, 22.149], [3.981, 4.469, 16.22], [9.543, 0.148, 15.33], [6.698, 0.468, 12.118], [7.772, 0.592, 15.312], [1.047, 4.222, 18.121], [2.132, 2.382, 18.11], [4.168, 0.196, 10.337], [10.36, 5.136, 14.827], [4.9, 0.698, 16.213], [5.71, 8.853, 14.309], [6.943, 9.615, 16.179], [5.887, 9.346, 19.643], [8.611, 9.422, 19.932], [4.538, 2.939, 13.512], [0.096, -0.082, 11.746], [3.058, 7.45, 15.378], [3.637, 4.063, 18.023], [6.437, 4.416, 13.981], [8.643, 2.316, 19.979], [3.658, 1.327, 12.628]]}, "run_times": ["melt and quench of 2 cells with the learned potential PET-MAD, 64 runs (164 atoms): 2,304 to 6,166 s each on 4 vCPUs (AMD EPYC, Intel Xeon).", "r²SCAN relaxation, 128 runs (164 atoms): 111 to 1,505 s each on 16 vCPUs (AMD EPYC, Intel Xeon).", "HSE06 single point, 4 runs (164 atoms): 470 to 1,416 s each on 16 vCPUs (AMD EPYC, Intel Xeon)."]}